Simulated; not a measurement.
{"formula": "Er12Re5C15", "space_group": "P-62m", "property": "magnetic ground state among collinear orders", "method": {"name": "r²SCAN", "program": "our DFT code", "known_error": "On metals with no moment on V to Ni or in an f shell in our tests, it told rightly whether a magnet has a net moment or is an antiferromagnet in 4 of 7, gave moments to 7 of 18 that have no magnetic order, and made weak magnets' moments several times too large. Its competing phases and elements may have used any of our builds. Put on one zero, their energies agreed within 0.13 meV per atom in nine of ten, but about one magnetic run in fifty ended in another state."}, "notes": ["The values with spin–orbit coupling rest on a further run, with no atom moved and the spins started along c. All the others leave it out. That run, and the one without it on the same k-points, are VASP's in r²SCAN, since our DFT code can't add it with our PAW files that hold 4f electrons in the core. VASP's hold them there too.", "The polarisation is averaged over about 0.1 eV.", "Er is calculated as trivalent, with its 4f electrons held in the core, so their moment and levels are left out. Its PAW file is pslibrary's, regenerated with an added f projector that was set by agreement with VASP.", "The ground state's values with spin–orbit coupling are our DFT code's without it, plus the changes that VASP finds in r²SCAN, since our DFT code can't add it with our PAW files that hold 4f electrons in the core."], "caution": "Some of these results are doubtful; see the notes after them.", "values": {"magnetic_order_without_4f_moments": "ferromagnetic", "kind_of_order_is_decided_in_this_method": false, "net_moment_without_4f_moments_μB_per_formula_unit": 0.67, "magnetisation_without_4f_moments_T": 0.016, "spin_polarisation_at_fermi_level_percent_without_4f_moments": 46, "with_spin_orbit": {"net_spin_moment_without_4f_moments_μB_per_formula_unit": 0.6}, "without_it_on_the_same_k_points": {"net_spin_moment_without_4f_moments_μB_per_formula_unit": 0.63}, "list_of_orders": [{"order": "parallel spins", "energy_meV_per_magnetic_atom": 0}, {"order": "no moments", "energy_meV_per_magnetic_atom": 7.9}]}, "structure": {"cell": {"a": 10.626, "c": 5.017}, "sites": [["Er", "3f", 0.2061, 0, 0], ["Er", "3f", 0.5724, 0, 0], ["Er", "6k", 0.1865, 0.4558, 0.5], ["Re", "2c", "1/3", "2/3", 0], ["Re", "3g", 0.8461, 0, 0.5], ["C", "3g", 0.215, 0, 0.5], ["C", "3g", 0.5384, 0, 0.5], ["C", "3g", 0.6657, 0, 0.5], ["C", "6j", 0.1896, 0.4678, 0]], "relaxed_in": "r²SCAN", "starting_structure": "a calculated one from the Materials Project"}, "ground_state": {"method": "r²SCAN", "program": "our DFT code", "energy_above_hull_meV_per_atom": 31}, "notes_on_the_results": {"notes": ["By their coarse meshes of k-points, the list's energies can be several meV off.", "Its only moments lie outside the 4f shells of Er. The real crystal's order would be set by the 4f moments, which are left out.", "The magnetic order is undecided, since no order with opposed spins was tried. The values are for parallel spins. The moment lies between the atoms. DFT often gives a metal weak moments, outside its 4f shells, that the real one lacks, so this one's may not be real. In the real crystal, ordered 4f spins can induce such weak moments, and set their order.", "This is the lowest state found from two collinear starts. The list's distances and energies, per magnetic atom, are from rougher runs with fewer k-points, on the structure relaxed from parallel spins. With the two compared states relaxed and with the full k-points, the best other state lies 6.3 meV per magnetic atom higher. Most of the moment lies outside the spheres of the atoms that count as magnetic, so these energies aren't couplings between those atoms' spins. The atoms that count as magnetic here are half of the Er."]}}